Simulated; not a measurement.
{"formula": "UH2I2Cl2", "space_group": "C2/m", "property": "magnetic ground state among collinear orders", "method": {"name": "r²SCAN+rVV10", "program": "dft", "known_error": "On compounds of Ce, Yb and the actinides in our tests, it told rightly whether a magnet has a net moment or is an antiferromagnet in 29 of 41, and gave moments to 30 of 43 that have no magnetic order. Its competing phases and elements may have used any of our builds. Put on one zero, their energies agreed within 0.13 meV per atom in nine of ten, but about one magnetic run in fifty ended in another state."}, "notes": ["The moments are spins alone, and a site's is that within a sphere whose radius is about 0.4 of its atom's shortest bond.", "The values with spin–orbit coupling rest on a further run, with no atom moved and the spins started along c. All the others leave it out. A small change in an actinide's spin doesn't show that the coupling matters little.", "A partly filled 5f shell has several states in r²SCAN, and a calculation can end in one that is up to 0.1 eV per atom above the lowest, with another gap and another ranking of the magnetic orders.", "The moments on uranium are the spins alone, without the orbital moment, which opposes the spin and is usually as large or larger. The real moments on uranium, and their order, may be quite different, or they may vanish.", "r²SCAN puts the filled 5f levels of uranium too high and the empty ones too low, so the real gap may be much wider than r²SCAN's, as it was by 1.5 to 2 eV in our tests of three dioxides.", "With spin–orbit coupling a gap in r²SCAN+rVV10 is usually too narrow, so it needn't be nearer the real one than the gap without."], "caution": "Some of these results are doubtful; see the notes after them.", "values": {"magnetic_order": "ferromagnetic", "kind_of_order_is_decided_in_this_method": false, "net_moment_μB_per_formula_unit": 2.0, "magnetisation_T": 0.11, "site_moments_μB": {"U": 1.87, "Cl": -0.06}, "with_spin_orbit": {"sizes_of_spin_moments_μB": {"U": 1.74}, "net_spin_moment_μB_per_formula_unit": 1.89}, "without_it_on_the_same_k_points": {"sizes_of_spin_moments_μB": {"U": 1.87}, "net_spin_moment_μB_per_formula_unit": 2.0}, "list_of_orders": [{"order": "spins opposed in none of the U–U pairs at 4.43 Å, none at 7.23 Å and all at 7.30 Å", "energy_meV_per_magnetic_atom": -0.8}, {"order": "spins opposed in none of the U–U pairs at 4.43 Å, all at 7.23 Å and none at 7.30 Å", "energy_meV_per_magnetic_atom": -0.7}, {"order": "spins opposed in none of the U–U pairs at 4.43 Å, all at 7.23 Å and all at 7.30 Å", "energy_meV_per_magnetic_atom": -0.2}, {"order": "parallel spins", "energy_meV_per_magnetic_atom": 0}, {"order": "spins opposed in all of the U–U pairs at 4.43 Å, half at 7.23 Å and half at 7.30 Å", "energy_meV_per_magnetic_atom": 4.5}]}, "structure": {"cell": {"a": 13.767, "b": 4.43, "c": 9.542, "beta": 133.3}, "sites": [["U", "2a", 0, 0, 0], ["H", "4i", 0.0356, 0, 0.524], ["I", "4i", 0.4282, 0, 0.1418], ["Cl", "4i", 0.2356, 0, 0.3202]], "relaxed_in": "r²SCAN+rVV10", "starting_structure": "a calculated one from the Alexandria database"}, "ground_state": {"method": "r²SCAN+rVV10", "program": "dft", "energy_above_hull_meV_per_atom": 40}, "notes_on_the_results": {"notes": ["By their coarse meshes of k-points, the list's energies can be several meV off.", "The magnetic order is undecided, since the lowest states are too close to rank with confidence. One of them has opposed spins and no net moment, and the values are for another.", "This is the lowest state found from 11 collinear starts. The list's distances and energies, per U, are from rougher runs with fewer k-points, on the structure relaxed from parallel spins. With the full k-points, and relaxed only where that promised a gain, the best other state lies 0.1 meV per U higher. In the rougher runs, an opposed order at +1.4 meV per U has a gap in r²SCAN+rVV10 that is 0.11 eV wider than parallel spins'. The list leaves out further states, from +1.4 up."]}}